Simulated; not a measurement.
{"formula": "BiSb3O9", "space_group": "P2_1/m", "property": "point defect", "of": {"defect": "Cl on O's site", "site": ["O", "2e", 0.1052, 0.25, 0.9909]}, "method": {"name": "r²SCAN supercell at one k-point, searched from several starting structures in PBEsol, corrected for its size, and set against HSE06's band edges", "program": "VASP 6.6.1, with our DFT code for the band edges and the permittivity, and pydefect 0.10.1 for the correction"}, "notes": ["Only the nearest neighbours are listed, so longer bonds may be left out. In such a compound of Bi, HSE06's gap may be too wide as well as too narrow, and the levels' depths err with it. The edges' error also passes into the formation energies of charged states, and of those with a shallow or localised carrier."], "caution": "Some of these results are doubtful; see the notes after them.", "values": {"host_band_gap_eV": 3.68, "stable_charges": [1, 0], "further_charges_may_be_stable": true, "transition_levels": [{"charges": "+1/0", "above_valence_band_eV": null, "below_conduction_band_eV": null}], "formation_energy_with_fermi_level_at_valence_band_top_eV": {"+1": -0.42, "0": null}, "formation_energy_with_fermi_level_in_mid_gap_eV": 1.42, "growth_for_these_energies": {"chemical_potentials_from_elements_at_0_K_eV": {"Cl": -1.2, "O": -0.83}, "in_equilibrium_with": ["Cl₂ gas at 1000 K and 1 bar", "solid Sb₂O₅", "solid BiSbO₄ from the Materials Project", "solid BiSb₃O₈ from our own calculations"]}}, "structure": {"cell": {"a": 5.456, "b": 7.516, "c": 8.077, "beta": 93.85}, "sites": [["Bi", "2e", 0.0461, 0.25, 0.4316], ["Sb", "2a", 0, 0, 0], ["Sb", "4f", 0.4704, 0.0052, 0.6993], ["O", "2e", 0.1052, 0.25, 0.9909], ["O", "2e", 0.3519, 0.25, 0.6628], ["O", "2e", 0.4204, 0.25, 0.3072], ["O", "4f", 0.1514, 0.5555, 0.7826], ["O", "4f", 0.272, 0.5352, 0.4717], ["O", "4f", 0.3161, 0.5615, 0.1155]], "relaxed_in": "r²SCAN", "starting_structure": "a calculated one from the Alexandria database"}, "ground_state": {"method": "r²SCAN", "program": "our DFT code", "energy_above_hull_meV_per_atom": 2, "magnetic_order": "none"}, "notes_on_the_results": {"notes": ["Charges from +1 to −1 were calculated, in a supercell of 104 atoms whose images lie 11.0 Å apart. There, at one mean-value k-point, away from Γ, VASP relaxed eleven defect structures with PBEsol, and then, with r²SCAN, the best at each charge that the defect held. A relaxation stops, often at its first step in the second functional, once it is predicted to gain under 4 meV more in the first or 8 meV in the second, and that gain is counted. One that runs out of steps may have up to 50 meV left. The size correction (after Kumagai and Oba) uses a static permittivity of 15 to 25 by axis. Of three sites it is on the one that is lowest at a charge of +1, by 1.62 and 1.82 eV in PBEsol. Its other charges were started only there, and on another site its levels may differ. Of the six sites that O has, only three were calculated.", "Aligned by the mean electrostatic potential, HSE06's valence-band top lies 0.80 eV below r²SCAN's, and its conduction-band bottom 0.25 eV above r²SCAN's, whose gap is 2.64 eV with the supercell's settings. These values leave out spin–orbit coupling, which narrows the ground state's gap by 0.05 eV. Unless it is said below, a deep level stays put while those edges move, so its depth changes by that edge's shift.", "The level (+1/0) isn't settled: at a charge of 0, the search for a trapped electron found only one that has at most a quarter of its orbital on any one atom, and whose depth this method can't give. Such a carrier can still be a small polaron that one atom shares with its neighbours. By r²SCAN or r²SCAN+rVV10, with the self-interaction taken out, most that we examined had over two thirds of their orbital on seven atoms. It isn't known whether the defect can turn negative.", "At a charge of +1, it has 2 Sb at 2.42 Å and 6 O at 2.77 to 2.88 Å, where O had 2 Sb at 1.97 Å and 5 O at 2.77 to 2.98 Å, and lies 0.4 Å off the site.", "By these energies the crystal can't form from O₂ at 1000 K and 1 bar (−1.10 eV for O), so, of the growths that its competing phases allow, the one that needs the least of that gas is taken, whether or not it is the best. These energies put the crystal 2 meV per atom above its competing phases of other formulas, which is within the functional's error, so it is taken as level with them, which narrows the chemical potentials' range or fixes them.", "At a charge of −1 the extra electrons spread widely from each of the search's usual starting structures that settled in PBEsol, whose conduction band lies too low. So three distorted starting structures were relaxed again at a k-point where that band lies 0.18 eV higher. None gave a settled structure with those electrons localised in the gap. A DX centre isn't ruled out.", "These further numbers aren't settled. A state at a charge of 0 isn't counted, since a carrier might trap itself more deeply. If it is counted, then by r²SCAN's own states, at +1, 0 and −1, (+1/0) lies 0.02 eV inside the conduction band. A carrier in a wide orbital is counted from its band edge there, and moves with it from r²SCAN to HSE06. The energy of an electron in a wide orbital depends on the cell. At its one k-point, the perfect crystal's lowest empty level lies 0.19 eV above the conduction-band bottom. At a charge of 0 the search for a trapped electron found one that is bound by 0.36 eV, but only 23% of it lies on its leading atom. The distortion that traps the electron costs 0.67 eV, so that its light would peak at 2.66 eV.", "These numbers aren't settled, and are only for information. With the Fermi level at the valence-band top, the formation energy came out at 3.21 eV or less at a charge of 0. A bound isn't a run's energy, but that of the next charge with a weakly bound carrier added.", "With the Fermi level at the valence-band top, the formation energy is 7.11 eV at a charge of −1. By these runs that charge is never stable, and in a larger cell the defect may not keep it.", "With the Fermi level less than 0.42 eV above the valence-band top its energy is below zero, so it would form until it had pushed the Fermi level back.", "The remaining notes are on the crystal's structure and ground state.", "Without spin–orbit coupling, a wide gap in r²SCAN of an oxide of Bi is typically within about 10% of the measured edge of absorption."], "on_the_method": {"known_error": "Twenty donors' levels were 0.15 eV from measured ones on average, but the seven deeper than 0.1 eV were 0.4 off and the worst 1.4; formation energies were 0.5 eV off for Schottky and Frenkel pairs, nearly all in halides, and a like calculation of neutral oxygen vacancies was 0.8 eV off."}}, "run_times": {"this_property": ["Our DFT code, HSE06 single point with band energies (26 atoms, 36 k-points, bands at 3 k-points): 3.5 min on 16 vCPUs (AMD EPYC).", "Our DFT code, r²SCAN single point with band energies (26 atoms, 72 k-points, bands at 4 k-points): 11 s on 16 vCPUs (AMD EPYC).", "Our DFT code, r²SCAN DFPT Γ-point phonons, permittivity and Born charges with their ground state (26 atoms, 48 k-points, further k-points of its own for the field's response): 89 s on 16 vCPUs (AMD EPYC).", "pydefect, finite-size charge corrections, 14 runs: 2 to 5 s each on 4 vCPUs, summing to 40 s.", "Its runs, timed or not, include those on the perfect crystal, and any on an element, but not those behind its hull of competing phases."]}}